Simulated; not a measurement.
{"formula": "Sc4GeCBi", "space_group": "Cmcm", "property": "plasma frequency and Fermi velocity", "method": {"name": "r²SCAN", "program": "The DFT code and BoltzTraP2 26.3.1", "known_error": "In our tests on 28 metals, its plasma frequencies missed the measured ones by 13% in the median and were mostly too high, most of all in the magnets Fe and FeSn, at 1.7 and 2.6 times the measured."}, "notes": ["BoltzTraP2 interpolated the bands from 808 irreducible k-points. The sums over the Fermi surface are at 300 K, without spin–orbit coupling. The plasma frequency is Drude's, unscreened. All electrons are taken to have one mean free path λ, which isn't calculated. Correlations that make electrons heavier are left out."], "structure": {"cell": {"a": 6.25, "b": 14.603, "c": 6.264}, "sites": [["Sc", "4c", 0, 0.0878, 0.25], ["Sc", "4c", 0, 0.4002, 0.25], ["Sc", "8d", 0.25, 0.25, 0], ["Ge", "4c", 0, 0.888, 0.25], ["C", "4c", 0, 0.246, 0.25], ["Bi", "4c", 0, 0.6012, 0.25]], "relaxed_in": "r²SCAN", "starting_structure": "a calculated one from the Alexandria database"}, "values": {"plasma_frequency_eV": 2.18, "rms_fermi_velocity_1e5_m_per_s": 2.29, "resistivity_times_mean_free_path_1e-16_ohm_m2": 25.7, "lowest_plasma_frequency_eV": 2.08, "highest_plasma_frequency_eV": 2.25, "resistivity_times_mean_free_path_along_best_axis_1e-16_ohm_m2": 24.1, "resistivity_times_mean_free_path_along_worst_axis_1e-16_ohm_m2": 28.0}, "ground_state": {"method": "r²SCAN", "program": "dft", "energy_above_hull_meV_per_atom": 20, "magnetic_order": "none"}, "notes_on_the_results": {"notes": ["The plasma frequency is 2.25 eV along c, 2.22 along b and 2.08 along a, with a root mean square of 2.18. On their own k-mesh, these sums have 0.71 states per eV and atom at the Fermi level.", "The resistivity times λ is 24.1 × 10⁻¹⁶ Ω m² along b, 25.3 along c and 28.0 along a, with a harmonic mean of 25.7."]}, "run_times": {"this_property": ["r²SCAN single point with band energies, 7 runs (14 atoms, 160 k-points): from 9 s (bands at 150 k-points) to 40 s (bands at 808 k-points) on 16 vCPUs (AMD EPYC), summing to 2.8 min.", "BoltzTraP2, band interpolation and Boltzmann transport, 4 runs (14 atoms, 8 bands): from 2 s (62 irreducible k-points) to 6 s (808 irreducible k-points) on 4 vCPUs (AMD EPYC), summing to 14 s.", "Together these used 45 vCPU-minutes."]}}